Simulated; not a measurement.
{"formula": "Ba2ZnB6O12", "space_group": "P-1", "property": "dielectric response", "method": {"name": "r²SCAN perturbation theory, at 0 K", "program": "dft", "known_error": "In our tests against measurements, in r²SCAN, electronic permittivities of main-group and closed-shell compounds were typically 4% too high (65 crystals), and static ones under 20 were 4% off (85, mostly measured at room temperature)."}, "notes": ["The indices and the reflectance, at normal incidence, hold well below the gap and above the vibrations, and the polarisability is by Clausius and Mossotti's relation. A single permittivity is a mean over directions, and the single index and the reflectance follow from the mean electronic permittivity. The principal indices are listed lowest first, and the birefringence is their spread.", "Tensors have x along a and y in the plane of a and b, and a Born tensor is that of the atom at its site's listed position, with a row for each direction of the field. An element's sites are numbered in the structure's order.", "The listed frequencies are harmonic, at Γ and transverse, with each degenerate set given once. Stability away from Γ wasn't calculated.", "The remaining notes are on the crystal's structure and ground state.", "The gap in r²SCAN is typically 20 to 30% too narrow, by our tests."], "values": {"static_permittivity": 7.02, "electronic_permittivity": 2.76, "ionic_permittivity": 4.25, "refractive_index": 1.66, "principal_refractive_indices": [1.586, 1.699, 1.701], "birefringence": 0.115, "reflectance_below_the_gap": 0.062, "electronic_polarisability_Å3_per_formula_unit": 22.9, "static_permittivity_tensor": [[7.07, 0.05, 0.15], [0.05, 7.1, 0.2], [0.15, 0.2, 6.88]], "electronic_permittivity_tensor": [[2.89, 0, 0.02], [0, 2.89, -0.02], [0.02, -0.02, 2.52]], "born_charges_e": [{"site": "Ba1", "mean": 2.65, "tensor": [[2.79, 0, 0.03], [-0.01, 2.81, -0.04], [0, -0.02, 2.36]]}, {"site": "Ba2", "mean": 2.71, "tensor": [[2.75, 0.11, 0.02], [0.02, 2.69, -0.03], [0.01, -0.01, 2.68]]}, {"site": "Zn", "mean": 2.09, "tensor": [[2.18, 0.14, 0.03], [-0.18, 2.17, -0.14], [0.01, -0.2, 1.9]]}, {"site": "B1", "mean": 2.1, "tensor": [[2.55, -0.6, 0.02], [-0.29, 2.84, 0.04], [0.03, 0.14, 0.93]]}, {"site": "B2", "mean": 2.17, "tensor": [[3.09, -0.06, 0.36], [0.19, 2.27, 0.11], [0.54, 0.11, 1.15]]}, {"site": "B3", "mean": 2.11, "tensor": [[2.38, 0.13, 0], [0.52, 3.07, -0.23], [0.01, -0.21, 0.88]]}, {"site": "B4", "mean": 2.09, "tensor": [[3.09, 0.06, -0.01], [0.13, 2.27, -0.03], [0.01, 0, 0.92]]}, {"site": "B5", "mean": 2.08, "tensor": [[2.41, 0.31, -0.11], [0.35, 3.01, 0.02], [-0.12, -0.02, 0.81]]}, {"site": "B6", "mean": 2.08, "tensor": [[2.58, -0.47, 0], [-0.39, 2.81, -0.03], [-0.05, -0.02, 0.87]]}, {"site": "O1", "mean": -1.56, "tensor": [[-2.13, -0.55, 0], [-0.7, -1.86, -0.07], [-0.06, -0.15, -0.69]]}, {"site": "O2", "mean": -1.82, "tensor": [[-2.34, -0.29, 0.05], [-0.28, -1.67, -0.06], [0.04, -0.11, -1.44]]}, {"site": "O3", "mean": -1.58, "tensor": [[-2.43, 0.52, -0.13], [0.4, -1.54, 0.08], [-0.19, 0.15, -0.75]]}, {"site": "O4", "mean": -1.69, "tensor": [[-2.01, 0.56, 0.17], [0.46, -1.84, 0.06], [0.25, 0.06, -1.23]]}, {"site": "O5", "mean": -1.81, "tensor": [[-1.6, -0.19, -0.1], [-0.17, -2.44, 0.07], [-0.1, 0.1, -1.4]]}, {"site": "O6", "mean": -1.56, "tensor": [[-1.38, 0.25, -0.08], [0.11, -2.66, 0.02], [-0.11, -0.04, -0.65]]}, {"site": "O7", "mean": -1.6, "tensor": [[-2.48, 0.49, 0.01], [0.45, -1.59, 0.03], [0.03, 0.03, -0.74]]}, {"site": "O8", "mean": -1.6, "tensor": [[-1.39, 0.17, 0.01], [0.15, -2.66, -0.03], [0.02, -0.02, -0.75]]}, {"site": "O9", "mean": -1.78, "tensor": [[-2.31, -0.36, -0.28], [-0.35, -1.46, -0.09], [-0.33, -0.09, -1.57]]}, {"site": "O10", "mean": -1.67, "tensor": [[-1.45, -0.08, -0.11], [-0.22, -2.45, 0.22], [-0.14, 0.24, -1.12]]}, {"site": "O11", "mean": -1.6, "tensor": [[-2.22, -0.6, 0.08], [-0.62, -1.84, 0.01], [0.06, -0.03, -0.74]]}, {"site": "O12", "mean": -1.81, "tensor": [[-2.07, 0.45, 0.04], [0.44, -1.94, 0.09], [0.1, 0.08, -1.42]]}], "infrared_active_frequencies_cm-1": [44, 49, 75, 97, 104, 107, 119, 123, 130, 134, 136, 147, 148, 160, 177, 192, 202, 211, 214, 228, 243, 258, 292, 324, 391, 393, 452, 458, 482, 484, 542, 573, 608, 612, 636, 662, 674, 696, 700, 704, 709, 738, 775, 792, 963, 965, 984, 987, 1120, 1159, 1252, 1256, 1276, 1299, 1366, 1405, 1408, 1411, 1506, 1520], "permittivity_that_each_adds": [0.01, 0.02, 0.25, 0.16, 0.14, 0.23, 0.03, 0.18, 0.33, 0.31, 0.39, 0.07, 0.38, 0.1, 0.02, 0.09, 0.1, 0.02, 0.04, 0.15, 0.35, 0.1, 0.0, 0.01, 0.04, 0.04, 0.02, 0.02, 0.0, 0.0, 0.01, 0.02, 0.0, 0.0, 0.0, 0.01, 0.0, 0.09, 0.0, 0.0, 0.02, 0.0, 0.0, 0.0, 0.0, 0.0, 0.01, 0.0, 0.0, 0.0, 0.11, 0.09, 0.04, 0.04, 0.05, 0.09, 0.05, 0.01, 0.0, 0.0], "other_optical_frequencies_cm-1": [45, 50, 73, 82, 95, 98, 103, 107, 113, 119, 123, 127, 133, 138, 145, 148, 150, 169, 181, 191, 224, 232, 240, 254, 286, 296, 315, 394, 396, 446, 459, 480, 480, 553, 574, 603, 613, 632, 658, 668, 684, 689, 708, 737, 757, 776, 793, 969, 971, 983, 988, 1120, 1159, 1231, 1232, 1261, 1306, 1376, 1413, 1418, 1421, 1519, 1532], "highest_polar_longitudinal_frequency_cm-1": 1532}, "structure": {"cell": {"a": 7.163, "b": 7.203, "c": 11.794, "alpha": 96.45, "beta": 94.33, "gamma": 119.74}, "sites": [["Ba", "2i", 0.1544, 0.3182, 0.4467], ["Ba", "2i", 0.2364, 0.4192, 0.7915], ["Zn", "2i", 0.3927, 0.8626, 0.086], ["B", "2i", 0.1226, 0.0488, 0.132], ["B", "2i", 0.1338, 0.8232, 0.8811], ["B", "2i", 0.2498, 0.4292, 0.1238], ["B", "2i", 0.2501, 0.9204, 0.3753], ["B", "2i", 0.3615, 0.8275, 0.6299], ["B", "2i", 0.4957, 0.2167, 0.6308], ["O", "2i", 0.0387, 0.3879, 0.1279], ["O", "2i", 0.0537, 0.8904, 0.3813], ["O", "2i", 0.0888, 0.9861, 0.8679], ["O", "2i", 0.1477, 0.8778, 0.1267], ["O", "2i", 0.1948, 0.6301, 0.6276], ["O", "2i", 0.2894, 0.2601, 0.1345], ["O", "2i", 0.2943, 0.7512, 0.3713], ["O", "2i", 0.3303, 0.0062, 0.6373], ["O", "2i", 0.3374, 0.86, 0.9054], ["O", "2i", 0.4127, 0.6174, 0.1072], ["O", "2i", 0.4266, 0.1296, 0.3756], ["O", "2i", 0.4612, 0.3799, 0.6265]], "relaxed_in": "r²SCAN", "starting_structure": "a measured one from the Crystallography Open Database"}, "ground_state": {"method": "r²SCAN", "program": "dft", "energy_above_hull_meV_per_atom": 11, "magnetic_order": "none"}, "notes_on_the_results": {"notes": ["Of the 4.25 that the ions add to the mean permittivity, 0.39 comes from the vibration at 136 cm⁻¹ (kinetic energy 59% O, 28% Ba and 13% B), 0.38 from that at 148 cm⁻¹ (68% O, 18% Ba and 11% B) and 0.35 from that at 243 cm⁻¹ (80% O and 14% Zn). The lowest vibration that adds 0.1 or more is at 75 cm⁻¹ (33% O, 32% Ba, 24% Zn and 11% B), and adds 0.25. The polar vibrations' mean frequency, weighted by what each adds and taken over inverse squares, is 142 cm⁻¹. That leaves out those under 75 cm⁻¹, which together add only 0.03.", "The lowest optical vibration's kinetic energy is 40% Ba, 36% O, 13% Zn and 11% B, and the highest one's 75% B and 25% O.", "The structure's symmetry forbids piezoelectricity."]}, "run_times": {"this_property": ["r²SCAN DFPT Γ-point phonons, permittivity and Born charges with their ground state (42 atoms, 24 k-points, further k-points of its own for the field's response): 2.4 min on 16 vCPUs (AMD EPYC)."]}}